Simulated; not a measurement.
{"title": "Selective deposition: the packing of a layer of AcOH [acetic acid] on Cu₂O(100) with 5.6 bridging OH per nm² (a model of copper's native oxide)", "series": [{"series": "Selective deposition: a layer of AcOH [acetic acid] on each surface", "what_changes": "the surface"}, {"series": "Selective deposition: a layer of each inhibitor on Cu₂O(100) with 5.6 bridging OH per nm² (a model of copper's native oxide)", "what_changes": "the inhibitor"}], "layer": "a layer of C₂H₃O₂ from AcOH, held by O–Cu bonds, in place of some of the face's OH", "equation": "AcOH + OH* → C₂H₃O₂* + H₂O", "notation": "A star marks what is bound to the surface.", "method": {"slab": "The slab was cut from the bulk crystal, with 4 planes of Cu, and an H on each outer O of both sides, so that every Cu is Cu(I) with two bonds. The whole slab was relaxed, and its lower half then held. Three anneals of 1.5 ps from 550 K in r²SCAN+rVV10 found no lower form. For this record DFT relaxed all but the 56 held atoms of the slab's 120 (Cu₆₄H₁₆O₄₀), in a periodic cell of 11.96 by 11.96 Å at 90° (1.43 nm²) that is 27.5 Å high.", "dft": "Plane-wave PAW DFT, with a cutoff of 540 eV (around which the plane waves fade out), the Γ point alone, Gaussian smearing of 0.01 eV and a dipole correction. Each gas is one molecule in a box, at the same cutoff. Structures were converged on r²SCAN+rVV10's own forces, nearly always to 0.04 eV/Å, and to 0.1 unless a doubt says otherwise, by our optimiser, in which a learned potential only chooses the next point. Each energy is then a single point with a search for lower electronic states, magnetic ones included. The values in HSE06-D3(BJ), optB88-vdW and rev-vdW-DF2 are such single points on r²SCAN+rVV10's structures, and not those methods' own minima or saddles.", "form": "Its form is the product of a first reaction on the clean face: condensation of its O–H with the face's O–H group.", "search": "Molecules were added one at a time, from 621 starts in all, which the potential PET-MAD (PET-MAD-S 1.6, learned from r²SCAN without spin), with D3(BJ) added, relaxed and ranked. In that search each took the lowest site that was left, and the earlier ones kept theirs, though DFT may have preferred other sites at each coverage. The best were also annealed from 450 K with a second learned potential. At each listed coverage DFT took a few steps from the best few of each search, and relaxed the lowest. A lower packing may exist."}, "known_errors": ["This method's transition states missed our check against measurements: r²SCAN+rVV10 put 18 of 19, mostly of small molecules on silicon and metals, lower against the gas than experiments do, and was off by 0.38 eV on average (76% of their mean size, or 3.7 decades in a rate at 250 °C), and rev-vdW-DF2 by 0.30 eV (59%). A second check judged r²SCAN+rVV10's mean errors by pass marks that we fixed beforehand. Its measurements are mostly of small molecules, and its desorptions mostly of weakly bound ones, near 200 K. The 55 free-energy barriers to desorption from metals were 22% off, mostly too high, which passes, but is no better than guessing one value for all (rev-vdW-DF2 was 30% off, mostly too low, and misses). Without Au and Ag r²SCAN+rVV10's error is 32%, which would miss. The 31 on bare oxides and graphite were 18% off, which passes (rev-vdW-DF2 was 29% off, and misses). The 20 prefactors of desorption were 1.5 decades off, mostly too high, which only just passes, but is no better than guessing one value for all. The 16 free-energy barriers to a first reaction on metals were 26% off, mostly too low, which misses (rev-vdW-DF2 was 26% off, mostly too low, and misses). The 14 free-energy barriers to a layer's decomposition on metals were 51% off, mostly too high, which misses, and is no better than guessing one value for all (rev-vdW-DF2 was 50% off, and misses). The worst was four times too high, in a perfect layer that left its fragments no free site, and 3 more layers gave no value. The 10 chances that a precursor reacts at a collision were 4.2 decades off, too high in 8, which misses, and is no better than guessing one value for all (rev-vdW-DF2 was 4.0 decades off, too high in 8, and misses). About half of those references are our estimates from the dose that saturates a face, whereas the calculation is for its best site. The 12 chances that H₂ or CH₄ reacts at a collision with a metal were 1.6 decades off, too high in 12, which passes (rev-vdW-DF2 was 1.0 decades off, too high in 10, and passes). The 43 full layers' densities were 27% off, which misses. On metals the outcome was right for 42 of 43 molecules that react on heating, and 18 of 27 that leave whole, which misses. Another 5 of its slowest cases hadn't ended. No rate was checked for a precursor of Mo, Ru or Hf, on a native oxide, or for any precursor on a layer.", "Of 30 random early layers that were searched again, twice as hard and from another seed, 28 (nine on conductors) were compared in r²SCAN+rVV10, as the other two had since been given another form. The full layer's count changed in 10 (36%), by one molecule in seven and by two in three, so its density is rough. At the same coverage the mean energy of adding moved by 0.05 eV on average (4% of its mean size), either way. The first molecule's moved by over 0.1 eV in five, and by 0.69 eV (32%) at most.", "A real native oxide is disordered, can have Cu(II) at its top, and has the metal beneath it. This slab has none of those, and no Cu that lacks a bond.", "Every molecule takes one form, that of the first on the clean face, and counts only if it lies about as close to the face as that. Later reactions, such as further bonds to the face or cross-links, are left out, as are the barriers to adding each molecule. The cell holds a whole number of molecules, so the density comes in steps of 0.70 per nm². A real layer has disorder and gaps that so small a cell can't show.", "Energies are electronic ones, extrapolated to no smearing, with no zero-point, thermal or entropy terms and no spin–orbit coupling. They hold for this slab and coverage, and the slab's size wasn't varied for this case.", "These are calculated steps on ideal slabs, and no forecast of whether or where a film grows, even where the methods agree. A rule that we built on such steps called 22 of 50 published cases of selective deposition rightly (44%), where always saying “no selectivity” gets 25."], "coverages": {"about": "An energy of adding is the equation's, for each molecule that was added since the row before, and is negative where that is favourable. Heights are those of each molecule's top atom above the clean face's four highest heavy atoms. The hidden share and the widest opening (a circle's diameter) are of the molecules' van der Waals spheres, seen from straight above. The spacing is the mean distance to the nearest molecule's foot. Charges are Bader's, for each molecule's largest fragment. All but the energies are r²SCAN+rVV10's.", "in_order": [{"molecules": 0, "per_nm2": 0.0, "protons_on_the_face": {"O–H": 8}, "dipole_e_Å": 0.01, "levels_from_the_vacuum_eV": {"highest_filled": -4.16, "lowest_empty": -3.01}}, {"molecules": 1, "per_nm2": 0.7, "energy_of_adding_eV": {"r²SCAN+rVV10": -0.24, "rev-vdW-DF2": -0.17, "optB88-vdW": -0.24, "HSE06-D3(BJ)": -0.31}, "bonds_to_the_face": {"O–Cu": {"for_each_molecule": 2.0, "mean_Å": 1.87}}, "hydrogen_bonds": {"the face's O–H to its O": {"for_each_molecule": 1.0, "mean_Å": 2.07}}, "heights_Å": [3.0], "spacing_Å": 12.0, "hidden_share": 0.13, "widest_opening_Å": 11.3, "charge_e": -0.7, "protons_on_the_face": {"O–H": 7}, "dipole_e_Å": -0.06, "levels_from_the_vacuum_eV": {"highest_filled": -4.24, "lowest_empty": -3.09}}, {"molecules": 2, "per_nm2": 1.4, "bonds_to_the_face": {"O–Cu": {"for_each_molecule": 2.0, "mean_Å": 1.96}}, "heights_Å": [2.6, 2.7], "spacing_Å": 5.9, "hidden_share": 0.26, "widest_opening_Å": 8.3, "charge_e": -0.69, "protons_on_the_face": {"O–H": 6}, "dipole_e_Å": -0.08, "levels_from_the_vacuum_eV": {"highest_filled": -4.17, "lowest_empty": -3.56}}, {"molecules": 3, "per_nm2": 2.1, "bonds_to_the_face": {"O–Cu": {"for_each_molecule": 2.0, "mean_Å": 1.87}}, "hydrogen_bonds": {"the face's O–H to its O": {"for_each_molecule": 0.7, "mean_Å": 2.02}}, "heights_Å": [3.0, 3.1, 3.3], "spacing_Å": 3.9, "hidden_share": 0.36, "widest_opening_Å": 8.2, "charge_e": -0.67, "protons_on_the_face": {"O–H": 5}, "dipole_e_Å": -0.11, "levels_from_the_vacuum_eV": {"highest_filled": -4.3, "lowest_empty": -3.22}}, {"molecules": 4, "per_nm2": 2.8, "bonds_to_the_face": {"O–Cu": {"for_each_molecule": 2.0, "mean_Å": 1.9}}, "hydrogen_bonds": {"the face's O–H to its O": {"for_each_molecule": 0.2, "mean_Å": 2.12}}, "heights_Å": [2.7, 2.8, 3.0, 3.2], "spacing_Å": 4.4, "hidden_share": 0.5, "widest_opening_Å": 5.7, "charge_e": -0.68, "protons_on_the_face": {"O–H": 4}, "dipole_e_Å": -0.12, "levels_from_the_vacuum_eV": {"highest_filled": -4.24, "lowest_empty": -3.53}}, {"molecules": 5, "per_nm2": 3.5, "bonds_to_the_face": {"O–Cu": {"for_each_molecule": 2.0, "mean_Å": 1.89}}, "hydrogen_bonds": {"the face's O–H to its O": {"for_each_molecule": 0.4, "mean_Å": 2.22}}, "heights_Å": [2.7, 2.9, 2.9, 3.0, 3.3], "spacing_Å": 3.9, "hidden_share": 0.61, "widest_opening_Å": 4.5, "charge_e": -0.67, "protons_on_the_face": {"O–H": 3}, "dipole_e_Å": -0.06, "levels_from_the_vacuum_eV": {"highest_filled": -4.21, "lowest_empty": -3.35}}, {"molecules": 6, "per_nm2": 4.2, "bonds_to_the_face": {"O–Cu": {"for_each_molecule": 2.0, "mean_Å": 1.87}}, "hydrogen_bonds": {"the face's O–H to its O": {"for_each_molecule": 0.2, "mean_Å": 2.26}}, "heights_Å": [2.9, 3.0, 3.0, 3.1, 3.2, 3.3], "spacing_Å": 4.0, "hidden_share": 0.7, "widest_opening_Å": 3.7, "charge_e": -0.67, "protons_on_the_face": {"O–H": 2}, "dipole_e_Å": -0.04, "levels_from_the_vacuum_eV": {"highest_filled": -4.19, "lowest_empty": -3.16}}, {"molecules": 7, "per_nm2": 4.9, "bonds_to_the_face": {"O–Cu": {"for_each_molecule": 2.0, "mean_Å": 1.87}}, "hydrogen_bonds": {"the face's O–H to its O": {"for_each_molecule": 0.1, "mean_Å": 2.16}}, "heights_Å": [2.8, 2.9, 3.0, 3.0, 3.1, 3.2, 3.2], "spacing_Å": 4.0, "hidden_share": 0.81, "widest_opening_Å": 1.9, "charge_e": -0.67, "protons_on_the_face": {"O–H": 1}, "dipole_e_Å": 0.01, "levels_from_the_vacuum_eV": {"highest_filled": -4.14, "lowest_empty": -3.11}}, {"molecules": 8, "per_nm2": 5.6, "is": "the full layer", "bonds_to_the_face": {"O–Cu": {"for_each_molecule": 2.0, "mean_Å": 1.87}}, "heights_Å": [2.7, 2.9, 3.0, 3.0, 3.2, 3.2, 3.3, 3.4], "spacing_Å": 4.0, "hidden_share": 0.91, "widest_opening_Å": 0.9, "charge_e": -0.66, "dipole_e_Å": -0.18, "levels_from_the_vacuum_eV": {"highest_filled": -4.36, "lowest_empty": -3.4}}]}, "full_layer": {"criterion": "By our own criterion the layer is full once further molecules would each gain over 0.7 eV less than the first, on average. That is, roughly and within bounds of our own, how much more weakly a molecule could bind and still be taken up and stay at 200 °C.", "molecules": 8, "per_nm2": 5.6, "beyond": "The search saw no open site left of the sort that this form needs.", "count_by_each_method_among_the_listed_coverages": {"r²SCAN+rVV10": 8, "rev-vdW-DF2": 8, "optB88-vdW": 8, "HSE06-D3(BJ)": 8}}, "values": [{"quantity": "the energy of adding the first molecule", "eV": {"r²SCAN+rVV10": -0.24, "rev-vdW-DF2": -0.17, "optB88-vdW": -0.24, "HSE06-D3(BJ)": -0.31}, "agreement": "The slab's 4 methods with dispersion agree on the sign, and span 0.14 eV, or 58% of r²SCAN+rVV10's value."}, {"quantity": "the mean energy of adding a molecule, up to the full layer", "eV": {"r²SCAN+rVV10": -0.23, "rev-vdW-DF2": -0.16, "optB88-vdW": -0.26, "HSE06-D3(BJ)": -0.22}, "agreement": "The slab's 4 methods with dispersion agree on the sign, and span 0.10 eV, or 43% of r²SCAN+rVV10's value."}], "structure": {"about": "The full layer as r²SCAN+rVV10 relaxed it, in Å, without the hydrogens on carbon. The vacuum lies along +z.", "cell_in_the_plane": [[11.96, 0.0], [0.0, 11.96]], "molecules": ["C 8.16 -0.74 17.63; C 8.45 -0.48 16.18; O 8.21 -1.39 15.35; O 8.88 0.68 15.87", "C 2.19 -0.75 17.68; C 2.41 -0.38 16.24; O 2.02 -1.19 15.36; O 2.97 0.73 15.99", "C 2.73 4.87 17.05; C 2.90 6.08 16.19; O 2.95 5.89 14.86; O 2.97 7.21 16.63", "C 5.34 8.87 17.95; C 5.47 9.07 16.47; O 5.00 10.13 15.98; O 6.03 8.15 15.82", "C 8.43 6.34 17.11; C 8.66 5.31 16.06; O 8.62 4.11 16.27; O 8.91 5.75 14.82", "C -0.29 7.97 17.09; C -0.59 9.21 16.30; O -0.85 10.29 16.78; O -0.50 9.05 14.98", "C -0.35 2.14 17.26; C -0.32 3.33 16.36; O -0.12 3.05 15.06; O -0.41 4.49 16.72", "C 6.02 2.20 17.02; C 5.84 3.35 16.09; O 5.96 3.04 14.78; O 5.63 4.50 16.41"], "atoms_of_the_face_that_they_are_bonded_to": "Cu 3.01 7.43 13.81; Cu 5.43 10.77 14.32; Cu 3.04 1.38 14.24; Cu 5.93 4.54 13.67; Cu 8.90 7.34 13.87; Cu -0.34 10.57 13.92; Cu 8.98 1.31 14.13; Cu -0.07 4.47 13.87; Cu 2.98 4.35 13.83; Cu 5.96 7.51 14.11; Cu 2.93 10.83 13.64; Cu 6.00 1.45 13.84; Cu 8.99 4.28 13.65; Cu -0.22 7.57 13.91; Cu 9.06 10.75 13.59; Cu -0.08 1.55 14.00"}, "run_times": ["search for a layer's packing with the learned potential PET-MAD and D3(BJ), 9 runs (127 to 183 atoms): 5 to 575 s each on 32 vCPUs (AMD EPYC).", "r²SCAN+rVV10 relaxation, with the learned potential PET-MAD choosing the steps, 4 runs (120 to 160 atoms): 28 to 174 s each on 16 vCPUs (AMD EPYC).", "r²SCAN+rVV10 single point, with a search for lower electronic states, 11 runs (120 to 160 atoms): 106 to 357 s each on 16 vCPUs (AMD EPYC).", "anneals by molecular dynamics, and relaxations with a learned potential, and not DFT, 8 runs (125 to 160 atoms): 131 to 196 s each on one shared H100.", "r²SCAN+rVV10 start of a relaxation, with the learned potential PET-MAD choosing the steps, 40 runs (125 to 160 atoms): 56 to 233 s each on 16 vCPUs (AMD EPYC).", "r²SCAN+rVV10 relaxation of a molecule in the DFT code, with the learned potential PET-MAD choosing the steps, 2 runs (3 to 8 atoms): 23 to 28 s each on 8 vCPUs (AMD EPYC, Intel Xeon).", "r²SCAN+rVV10 single point of a molecule in the DFT code, with a search for lower electronic states, 2 runs (3 to 8 atoms): 28 to 42 s each on 8 vCPUs (AMD EPYC, Intel Xeon).", "search for a layer's weakest molecule with the learned potential PET-MAD and D3(BJ) (176 atoms): 92 s on 16 vCPUs (Intel Xeon).", "rev-vdW-DF2 single point, with a search for lower electronic states, 10 runs (120 to 160 atoms): 51 to 119 s each on 16 vCPUs (AMD EPYC, Intel Xeon).", "optB88-vdW single point, with a search for lower electronic states, 10 runs (120 to 160 atoms): 74 to 154 s each on 16 vCPUs (AMD EPYC, Intel Xeon).", "HSE06-D3(BJ) single point, with a search for lower electronic states, 9 runs (120 to 160 atoms): 21 to 30 s each on one H200.", "HSE06-D3(BJ) single point, with a search for lower electronic states (145 atoms): 27 s on one H100.", "rev-vdW-DF2 single point of a molecule in the DFT code, with a search for lower electronic states, 2 runs (3 to 8 atoms): 15 to 18 s each on 8 vCPUs (AMD EPYC).", "optB88-vdW single point of a molecule in the DFT code, with a search for lower electronic states, 2 runs (3 to 8 atoms): 16 to 18 s each on 8 vCPUs (AMD EPYC).", "HSE06-D3(BJ) single point of a molecule in the DFT code, with a search for lower electronic states, 2 runs (3 to 8 atoms): 17 to 19 s each on 8 vCPUs (AMD EPYC)."]}